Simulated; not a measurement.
{"formula": "Tb", "space_group": "P6_3/mmc", "property": "relaxed structure and ground state", "method": {"name": "optB88-vdW", "program": "VASP 6.6.1", "in_general": "The crystal is relaxed with density functional theory in VASP, a plane-wave PAW code, using optB88-vdW, a nonlocal van der Waals functional, with spin. DFT starts from a learned potential's guess (PET-MAD or PET-OMat) where that lies near the starting structure, and from the starting structure too where the guess goes far. A few collinear magnetic orders are tried wherever a moment survives, and the relaxation keeps the starting symmetry unless such an order lowers it. All this is at 0 K, for perfectly ordered crystals, without zero-point energy, spin–orbit coupling or a Hubbard U. VASP gives the energies, forces and stresses, and our own optimiser moves the atoms and the cell, with the stress corrected for the finite cutoff.", "caveats": ["Holding 4f in the core can leave false steps in formation energy against La and Lu, which keep it in the valence. We haven't measured them in optB88-vdW. A frozen 4f shell overstates the lanthanides' contraction. In our r²SCAN tests against measured cells, insulators' volumes were typically 2% too large with Pr or Nd and 1 to 2% too small with Dy to Tm, against 0.5% too large with Y, La or Lu.", "Our PAW files hold the 4f electrons of Tb in the core, as those of a trivalent ion, so its 4f moments and levels are left out unless a method treats that shell by name."]}, "notes": ["Tb is calculated as trivalent, with its 4f electrons held in the core, so their moment and levels are left out.", "Holding 4f in the core can leave false steps in formation energy against La and Lu, which keep it in the valence. We haven't measured them in optB88-vdW. A frozen 4f shell overstates the lanthanides' contraction. In our r²SCAN tests against measured cells, insulators' volumes were typically 2% too large with Pr or Nd and 1 to 2% too small with Dy to Tm, against 0.5% too large with Y, La or Lu."], "values": {"volume_Å3_per_atom": 31.23, "density_g_per_cm3": 8.45, "formation_energy_eV_per_atom": 0.0, "band_gap_eV": 0.0, "magnetic_order_without_4f_moments": "none"}, "structure": {"cell": {"a": 3.583, "c": 5.618}, "sites": [["Tb", "2c", "1/3", "2/3", 0.25]], "relaxed_in": "optB88-vdW", "starting_structure": "a measured one from the Crystallography Open Database", "before_relaxation": {"space_group": "P6_3/mmc", "cell": {"a": 3.601, "c": 5.694}, "sites": [["Tb", "2c", "1/3", "2/3", 0.25]]}}, "measured": ["Measured at an unlisted temperature: a = 3.601 Å and c = 5.694 Å (Spedding et al., Acta Crystallographica, 1956; COD 9010992). The relaxed volume is 2.3% smaller."], "notes_on_the_results": {"notes": ["Relaxed Tb: space group P6_3/mmc, 2 atoms in the primitive cell, 31.23 Å³ per atom, 8.45 g/cm³", "Neighbours: Tb has 12 Tb (6 at 3.49 and 6 at 3.58 Å) [anticuboctahedron].", "Formation energy: 0.000 eV per atom, from hcp Tb (space group P6_3/mmc).", "Magnetism: no moments. No lower state came from starting with parallel or opposed spins. Tb's 4f moment is left out, since its 4f electrons are held in the core.", "Band gap (optB88-vdW): none, so it is a metal. The density of states at the Fermi level, averaged over about 0.1 eV, is 1.85 per eV per atom."]}, "run_times": {"this_calculation": ["VASP, optB88-vdW single point, 7 runs (light settings): from 10 s (2 atoms, 847 k-points) to 62 s (4 atoms, 378 k-points, spin-polarised) on 16 vCPUs, summing to 3.2 min.", "The learned potential PET-OMat, finite-difference Hessian to precondition DFT's relaxation, 2 runs (2 atoms): 13 to 14 s each on 4 vCPUs (Intel Xeon).", "VASP, optB88-vdW relaxation, 2 runs (2 atoms): 38 s (847 k-points, 4 steps) and 63 s (2,250 k-points, 3 steps) on 16 vCPUs (AMD EPYC).", "VASP, optB88-vdW single point with band energies (2 atoms, 847 k-points, bands at 174 k-points): 27 s on 16 vCPUs (AMD EPYC).", "Together these used 87 vCPU-minutes."]}}